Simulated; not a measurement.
{"formula": "Zn(NH3)CO3", "space_group": "Pna2_1", "property": "point defect", "of": {"defect": "interstitial O"}, "method": {"name": "r²SCAN+rVV10 supercell at one k-point, searched from several starting structures in PBEsol, corrected for its size, and set against HSE06's band edges", "program": "VASP 6.6.1, with our DFT code for the band edges and the permittivity, and pydefect 0.10.1 for the correction"}, "notes": ["Charges from +2 to −2 were calculated, in a supercell of 72 atoms whose images lie 9.2 Å apart. There, at one mean-value k-point, away from Γ, VASP relaxed 16 defect structures with PBEsol, and then, with r²SCAN+rVV10, the best at each charge that the defect held. A relaxation stops, often at its first step in the second functional, once it is predicted to gain under 4 meV more in the first or 8 meV in the second, and that gain is counted. One that runs out of steps may have up to 50 meV left. The size correction (after Kumagai and Oba) uses a static permittivity of 4.5 to 5.2 by axis.", "The remaining notes are on the crystal's structure and ground state.", "The gap in r²SCAN+rVV10 is typically 20 to 30% too narrow, by our tests."], "caution": "Some of these results are doubtful; see the notes after them.", "structure": {"cell": {"a": 9.197, "b": 7.544, "c": 5.256}, "sites": [["Zn", "4a", 0.1426, 0.1825, 0], ["C", "4a", 0.122, 0.8616, 0.2578], ["O", "4a", 0.0148, 0.1065, 0.7241], ["O", "4a", 0.1606, 0.7188, 0.3731], ["O", "4a", 0.218, 0.9687, 0.1745], ["N", "4a", 0.0607, 0.3455, 0.2605], ["H", "4a", 0.0446, 0.6304, 0.7112], ["H", "4a", 0.0612, 0.2818, 0.4321], ["H", "4a", 0.11, 0.4654, 0.2861]], "relaxed_in": "r²SCAN+rVV10", "starting_structure": "a calculated one from the Materials Project"}, "values": {"host_band_gap_eV": 5.8, "stable_charges": [1, 0, -1, -2], "transition_levels": [{"charges": "+1/0", "above_valence_band_eV": 0.61, "below_conduction_band_eV": 5.19}, {"charges": "0/-1", "above_valence_band_eV": 3.08, "below_conduction_band_eV": 2.72}, {"charges": "-1/-2", "above_valence_band_eV": 3.1, "below_conduction_band_eV": 2.7}], "formation_energy_with_fermi_level_at_valence_band_top_eV": {"+2": 3.92, "+1": 3.16, "0": 3.77, "-1": 6.86, "-2": 9.95}, "formation_energy_with_fermi_level_in_mid_gap_eV": 3.77, "growth_for_these_energies": {"chemical_potentials_from_elements_at_0_K_eV": {"O": -2.39}, "in_equilibrium_with": ["elemental C", "solid ZnO from the Materials Project", "solid ZnCO₃ from the Materials Project", "solid NH₄CH₂O₂N from the Materials Project", "solid (NH₄)₂CO₃·H₂O from OQMD"]}, "unpaired_electrons": {"+1": 1, "0": 0, "-1": 1, "-2": 0}, "capture_of_a_carrier": {"charge_before": -1, "captures": "hole", "zero_phonon_line_eV": 3.08, "relaxation_energy_eV": 2.55, "mean_phonon_energy_meV": null, "huang_rhys_factor": null, "classical_barrier_to_nonradiative_capture_eV": null, "emission_peak_if_radiative_eV": null, "emission_width_at_300_K_eV": null}}, "ground_state": {"method": "r²SCAN+rVV10", "program": "our DFT code", "energy_above_hull_meV_per_atom": 3, "magnetic_order": "none"}, "notes_on_the_results": {"notes": ["Aligned by the mean electrostatic potential, HSE06's valence-band top lies 0.92 eV below r²SCAN+rVV10's, and its conduction-band bottom 0.55 eV above r²SCAN+rVV10's, whose gap is 4.33 eV with the supercell's settings. Unless it is said below, a deep level stays put while those edges move, so its depth changes by that edge's shift.", "At a charge of −2, it has 1 C at 1.41 Å, 1 H at 1.55 Å and 1 Zn at 1.90 Å, and one Zn atom has moved 1.4 Å towards it. At a charge of −1, with one unpaired electron and 91% of the atoms' spin on two O, it has 1 C at 1.39 Å and 1 H at 1.69 Å, and one H atom has moved 1.1 Å away from it. At a charge of 0, it has 1 O at 1.44 Å and 1 H at 1.73 Å. At a charge of +1, with one unpaired electron and 61% of the atoms' spin on two O, it has 1 O at 1.36 Å.", "At a charge of +2 it or the atoms near it can rearrange, but the best such structure that was found misses being stable by 0.76 eV where it comes nearest: it has 2 O at 1.43 to 1.48 Å, and one Zn atom has moved 1.1 Å away from it.", "By these energies the crystal can't form from H₂, N₂ and O₂ at 1000 K and 1 bar (−0.71 eV for H, −1.03 eV for N and −1.10 eV for O), so, of the growths that its competing phases allow, the one that needs the least of those gases is taken, whether or not it is the best. These energies put the crystal 3 meV per atom above its competing phases of other formulas, which is within the functional's error, so it is taken as level with them, which narrows the chemical potentials' range or fixes them. From its element at 0 K, whatever else that would form, it costs 2.39 eV less.", "At a charge of −1 the defect can capture a hole from the valence-band top, which frees 3.08 eV. The atoms then rearrange, by 15.7 amu^½ Å in mass-weighted distance, and give 2.55 eV to phonons, so the emission peaks at 0.54 eV. Of that relaxation, 0.32 eV is the correction for the cell's size, mostly for the ions' polarisation beyond it. The motion and its forces are only those within the cell. An atom moves by 1.5 Å or more, so that distance is too long if a like site lies nearer. By the forces that set off that motion, the phonons' mean energy is 19 meV, and so the Huang–Rhys factor is 133. That makes the band 0.52 eV wide at half its height in the cold, and 0.87 eV at 300 K. The two states' parabolas cross 0.03 eV up, which is the classical barrier to capture without light. Any error in HSE06's gap passes into these energies. One pair of parabolas doesn't describe so long a move, so the phonons' energy, the Huang–Rhys factor and the barrier can't be trusted. By these energies so much of what the capture frees goes to phonons that it would hardly give light, so its peak and width are only for information. The hole is taken from its band's edge, though by this method it first traps itself in this crystal, by 0.72 eV, which would lower the zero-phonon line by as much. In our tests in GaN, this method's emission peaks were 0.15 to 0.9 eV too low.", "With the Fermi level less than 0.83 eV below the conduction-band bottom its energy is below zero, so it would form until it had pushed the Fermi level back.", "The size correction reaches 1.8 eV, so the energy at a charge of +2 is less sure. The level (+1/0) lies inside r²SCAN's own valence band, and would leave the gap if it moved with that edge to HSE06's. By this method, the last hole at a charge of +1 is bound hardly more deeply, if at all, than one that traps itself in the perfect crystal, which gains 0.72 eV with its self-interaction avoided. So it may belong or pass to the host, and that charge may not be stable. The charge −1 is stable by only 0.01 eV, which is within this method's error, so it may not be stable at all. Each charge's spin was chosen at a k-point that splits degenerate levels, and in PBEsol unless another came close there, so a higher one may be the true one. Only its likeliest places were calculated, so a lower one may have been missed. Only the nearest neighbours are listed, so longer bonds may be left out. HSE06 often makes so wide a gap too narrow, by a few tenths of an eV or, in the widest, by over 2 eV, so levels may lie further from one edge or both than is given, and one just inside the true gap may be missed. The edges' error also passes into the formation energies of charged states, and of those with a shallow or localised carrier."], "on_the_method": {"known_error": "This sort of defect wasn't checked systematically, but donors' levels deeper than 0.1 eV were 0.4 eV from measured ones on average, and anion vacancies' 0.6 eV; formation energies were 0.5 eV off for Schottky and Frenkel pairs, nearly all in halides, and a like calculation of neutral oxygen vacancies was 0.8 eV off."}}, "run_times": {"this_property": ["Our DFT code, r²SCAN single point (36 atoms, 45 k-points): 16 s on 4 vCPUs (AMD EPYC).", "Our DFT code, r²SCAN single point (36 atoms, 120 k-points): 16 s on 16 vCPUs (AMD EPYC).", "Our DFT code, r²SCAN single point with band energies (36 atoms, 45 k-points, bands at 54 k-points): 19 s on 16 vCPUs (AMD EPYC).", "Our DFT code, r²SCAN single point with band energies (36 atoms, 45 k-points, bands at 4 k-points): 25 s on 4 vCPUs (AMD EPYC).", "Our DFT code, HSE06 single point (36 atoms, 18 k-points): 58 s on 16 vCPUs (AMD EPYC).", "Our DFT code, r²SCAN single point with band energies (36 atoms, 64 k-points, bands at 4 k-points): 11 s on 16 vCPUs (AMD EPYC).", "Our DFT code, r²SCAN DFPT Γ-point phonons, permittivity and Born charges with their ground state (36 atoms, 45 k-points, further k-points of its own for the field's response): 84 s on 16 vCPUs (AMD EPYC).", "pydefect, finite-size charge corrections, 16 runs: 2 to 3 s each on 4 vCPUs, summing to 39 s.", "Its runs, timed or not, include those on the perfect crystal, and any on an element, but not those behind its hull of competing phases."]}}